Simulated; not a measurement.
{"formula": "Rh2CrSn", "space_group": "I4/mmm", "property": "surface energy and work function", "of": {"face": "(1 0 1)", "terminations": ["Cr, with Rh at 0.89 Å beneath it as cut", "Rh, with Sn at 0.89 Å beneath it as cut"]}, "method": {"name": "r²SCAN on a slab", "program": "dft", "known_error": "In our r²SCAN tests on four faces of Fe and Ni, work functions were 0.25 to 1.0 eV too low, and Fe's mean surface energy matched measurement; other magnets' are untested."}, "notes": ["The slab was started in the crystal's magnetic order, and no other was tried at the face.", "The surface stress is rough: in our test on one face of a metal, it went from 0.8 to 1.9 N/m with the mesh and the thickness.", "The moments are sizes, for each element's outermost atoms, however deep those lie. Each is within a sphere whose radius is about 0.4 of its atom's shortest bond, so a change in that bond at the face changes the value by that alone.", "The cut breaks 23.6 Rh–Cr (2.73 Å), 11.8 Cr–Sn (2.90 Å), 11.8 Rh–Rh (2.90 Å) and 11.8 Rh–Sn (2.73 Å) bonds per nm², for the two new faces together.", "The slab's two sides differ, so its energy and stress are their means, and any pair of numbers is in the order of the terminations.", "The slab is bare and stoichiometric. A learned potential (PET-OMat) chose its cut and starting positions, from which r²SCAN relaxed it, with its middle held. A reconstruction may have been missed, and no other thickness was tried.", "The values leave out spin–orbit coupling.", "The remaining notes are on the crystal's structure and ground state.", "r²SCAN can give a metal moments that are too large, or that the real one lacks, and can choose the wrong order."], "structure": {"cell": {"a": 4.108, "c": 7.175}, "sites": [["Rh", "4d", 0, 0.5, 0.25], ["Cr", "2a", 0, 0, 0], ["Sn", "2b", 0, 0, 0.5]], "relaxed_in": "r²SCAN", "starting_structure": "a calculated one from the Materials Project", "slab": {"atoms": 24, "thickness_A": 10.7, "surface_cell": {"a": 4.11, "b": 8.27, "gamma": 90.0}}}, "values": {"mean_surface_energy_J_per_m2": 2.04, "work_function_eV": [3.72, 4.39], "mean_tensile_surface_stress_averaged_over_directions_N_per_m": 1.4, "outer_atoms_move_out_from_slab_middle_A": [{"Cr": -0.04}, {"Rh": -0.28}], "moment_within_spheres_of_topmost_atoms_μB": [{"Cr": 3.74}, {"Cr": 2.79}], "their_moment_within_spheres_in_the_crystal_μB": [{"Cr": 3.11}, {"Cr": 3.11}]}, "ground_state": {"method": "r²SCAN", "program": "dft", "energy_above_hull_meV_per_atom": 0, "magnetic_order": "antiferromagnetic"}, "notes_on_the_results": {"notes": ["Another cut of this face gives 2.02 J/m²."]}, "run_times": {"this_property": ["The learned potential PET-OMat, first guess at the structure, which DFT may not use (8 atoms): 9 s on 4 vCPUs (AMD EPYC).", "The learned potential PET-OMat, screening and relaxations of candidate slabs, 3 runs (at most 96 atoms): from 31 s (1 face) to 81 s (13 faces) on 16 vCPUs, summing to 2.5 min.", "r²SCAN relaxation in a fixed cell, 5 runs (spin-polarised, cell with vacuum, 5 steps): from 29 s (16 atoms, 81 k-points) to 2.4 min (24 atoms, 45 k-points) on 16 vCPUs (AMD EPYC), summing to 8.3 min.", "r²SCAN single point, 9 runs (spin-polarised): from 18 s (8 atoms, 1,960 k-points) to 2.2 min (24 atoms, 98 k-points, cell with vacuum) on 16 vCPUs (AMD EPYC), summing to 11 min.", "Together these used 5.8 vCPU-hours.", "These runs were for 5 cuts of its faces together."]}}